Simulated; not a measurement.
{"formula": "K2HfF6", "space_group": "Fm-3m", "property": "surface energy and band edges", "of": {"face": "(1 1 1)", "termination": "KF3, with Hf at 1.17 Å beneath it as cut"}, "method": {"name": "r²SCAN on a slab, with HSE06 for the band edges that are marked so", "program": "dft", "known_error": "In our tests on ten faces, ionisation energies were on average 0.4 eV off in HSE06 and 0.8 in r²SCAN, and up to 1.1 and 1.7 too low (MgO), and seven faces' affinities 0.3 and 0.4 eV off on average, and up to 0.9 and 1.2; the surface energy is untested."}, "notes": ["The cut breaks 19.2 K–F (3.01 Å) bonds per nm², for the two new faces together.", "The slab is bare and stoichiometric. A learned potential (PET-OMat) chose its cut and starting positions, from which r²SCAN relaxed it, with its middle held. A reconstruction may have been missed.", "The values leave out spin–orbit coupling.", "The remaining notes are on the crystal's structure and ground state.", "A real form can lie above another if it is made at high pressure or temperature. DFT can also misrank two forms, as r²SCAN puts rutile above anatase, and hcp Co above bcc.", "The gap of a halide in r²SCAN is typically 25 to 35% too narrow, by our tests."], "caution": "Some of these results are doubtful; see the notes after them.", "structure": {"cell": {"a": 8.506}, "sites": [["K", "8c", 0.25, 0.25, 0.25], ["Hf", "4a", 0, 0, 0], ["F", "24e", 0.2342, 0, 0]], "relaxed_in": "r²SCAN", "starting_structure": "a calculated one from the Materials Project", "slab": {"atoms": 45, "thickness_A": 24.6, "surface_cell": {"a": 6.01, "b": 6.01, "gamma": 120.0}}}, "values": {"surface_energy_J_per_m2": null, "ionisation_energy_eV": 8.84, "electron_affinity_eV": 0.77, "ionisation_energy_hse06_eV": 9.94, "electron_affinity_hse06_eV": 0.62, "gap_at_face_eV": 8.07, "tensile_surface_stress_averaged_over_directions_N_per_m": -0.1, "outer_atoms_move_out_from_slab_middle_A": {"F": -0.06, "K": -0.33}}, "ground_state": {"method": "r²SCAN", "program": "dft", "energy_above_hull_meV_per_atom": 92, "magnetic_order": "none"}, "notes_on_the_results": {"notes": ["Relaxed in a learned potential, the crystal would itself distort in this face's cell. That may have lowered the surface energy by up to 0.18 J/m², so it isn't given as a value. The slab's free planes may have distorted too, so its other values are less sure.", "The face is weakly bound and r²SCAN lacks long-range dispersion forces, so its surface energy may be too low.", "The gap is wider than any in our tests, so the band edges may be off by more than in those.", "The remaining notes are on the crystal's structure and ground state.", "The crystal lies 92 meV per atom above another structure of this formula, one from the Materials Project in space group C2/c."]}, "run_times": {"this_property": ["The learned potential PET-OMat, first guess at the structure, which DFT may not use (9 atoms): 8 s on 4 vCPUs (AMD EPYC).", "The learned potential PET-OMat, screening and relaxations of candidate slabs, 3 runs (at most 128 atoms): from 2.1 min (1 face) to 5.4 min (8 faces) on 16 vCPUs (Intel Xeon), summing to 10 min.", "r²SCAN relaxation in a fixed cell, 6 runs (cell with vacuum): from 10 s (27 atoms, 9 k-points, 5 steps) to 2.1 min (81 atoms, 9 k-points, 17 steps) on 16 vCPUs, summing to 4.0 min.", "r²SCAN single point, 8 runs: from 4 s (9 atoms, 80 k-points) to 33 s (36 atoms, 12 k-points, cell with vacuum) on 4 vCPUs, summing to 2.3 min.", "r²SCAN single point, 3 runs (cell with vacuum): from 31 s (54 atoms, 8 k-points) to 67 s (54 atoms, 12 k-points) on 16 vCPUs, summing to 2.4 min.", "r²SCAN single point with band energies, 3 runs (cell with vacuum): from 15 s (45 atoms, 16 k-points, bands at 7 k-points) to 3.2 min (81 atoms, 8 k-points, bands at 15 k-points) on 16 vCPUs, summing to 3.8 min.", "r²SCAN single point with band energies, 2 runs (9 atoms, bands at 1 k-point): 3 s (4×4×4 k-mesh) and 4 s (3×3×3 k-mesh) on 4 vCPUs (AMD EPYC).", "HSE06 single point (9 atoms, 3×3×3 k-mesh): 9 s on 16 vCPUs (Intel Xeon).", "HSE06 single point, 2 runs (4 k-points, cell with vacuum): 16 s (27 atoms) and 30 s (36 atoms) on 16 vCPUs (AMD EPYC).", "Together these used 5.8 vCPU-hours.", "These runs were for 3 cuts of its faces together."]}}